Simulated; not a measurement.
{"formula": "Cs2CuCl4", "space_group": "Pnma", "property": "relaxed structure and ground state", "method": {"name": "r²SCANh", "program": "dft", "in_general": "The crystal is relaxed with density functional theory in a plane-wave PAW code, using r²SCANh, a hybrid of r²SCAN with a tenth of exact exchange, with spin. DFT starts from a learned potential's guess (PET-MAD or PET-OMat) where that lies near the starting structure, and from the starting structure too where the guess goes far. A few collinear magnetic orders are tried wherever a moment survives, and the relaxation keeps the starting symmetry unless such an order lowers it. All this is at 0 K, for perfectly ordered crystals, without zero-point energy, spin–orbit coupling, a Hubbard U or long-range dispersion forces. Here r²SCAN relaxes each crystal first and searches its magnetic orders. r²SCANh then relaxes it again on a coarser k-mesh, and its energy is corrected to the usual mesh by the change that r²SCAN shows between the two. That leaves an error of about 2 meV per atom in an insulator, and up to 20 in a metal. Where both functionals give a crystal no moments and a gap of over 0.15 eV, and r²SCAN shows that the coarser mesh displaces its structure, that is corrected in the same way."}, "values": {"volume_Å3_per_atom": 33.12, "density_g_per_cm3": 3.37, "formation_energy_eV_per_atom": -1.693, "band_gap_eV": 2.01, "least_direct_gap_eV": 2.01, "magnetic_order": "ferromagnetic", "net_spin_moment_μB_per_formula_unit": 1.0, "largest_atomic_spin_moment_μB": 0.64}, "structure": {"cell": {"a": 9.832, "b": 7.632, "c": 12.358}, "sites": [["Cs", "4c", 0.0096, 0.25, 0.1724], ["Cs", "4c", 0.1328, 0.25, 0.6038], ["Cu", "4c", 0.2311, 0.25, 0.9177], ["Cl", "4c", 0.0068, 0.25, 0.8781], ["Cl", "4c", 0.3471, 0.25, 0.0749], ["Cl", "8d", 0.2096, 0.0145, 0.358]], "relaxed_in": "r²SCANh", "starting_structure": "a measured one from the Crystallography Open Database", "before_relaxation": {"space_group": "Pnma", "cell": {"a": 9.76, "b": 7.609, "c": 12.397}, "sites": [["Cs", "4c", 0.0056, 0.25, 0.1748], ["Cs", "4c", 0.134, 0.25, 0.6032], ["Cu", "4c", 0.2305, 0.25, 0.9181], ["Cl", "4c", 0.0054, 0.25, 0.8812], ["Cl", "4c", 0.343, 0.25, 0.0751], ["Cl", "8d", 0.2063, 0.0112, 0.3556]]}}, "measured": ["Measured at an unlisted temperature: a = 9.760 Å, b = 7.609 Å and c = 12.397 Å (McGinnety, Journal of the American Chemical Society 94, 8406, 1972; COD 4124510). The relaxed volume is 0.7% larger. In the measured cell, the relaxed fractional coordinates put every atom within 0.06 Å of its measured place."], "notes_on_the_results": {"notes": ["Relaxed Cs₂CuCl₄: space group Pnma, 28 atoms in the primitive cell, 33.12 Å³ per atom, 3.37 g/cm³", "Neighbours: Cs1 has 9 Cl at 3.47 to 3.87 Å and 1 Cu at 3.83 Å. Cs2 has 11 Cl at 3.57 to 4.04 Å and 2 Cu at 3.96 and 4.00 Å. Cu has 4 Cl (2 at 2.23, 1 at 2.25 and 1 at 2.26 Å) [CuCl₄, with angles of 99, 101, 130 and 133°]. Cl1 has 1 Cu at 2.26 Å and 5 Cs at 3.61 to 3.87 Å. Cl2 has 1 Cu at 2.25 Å and 5 Cs at 3.51 to 3.84 Å. Cl3 has 1 Cu at 2.23 Å and 5 Cs at 3.47 to 4.04 Å.", "DFT ends in this structure both from the starting structure and from a learned potential's guess. Those two relaxations were in r²SCAN, from whose result r²SCANh went on.", "Formation energy: −1.693 eV per atom, from bcc Cs (space group Im-3m), fcc Cu (space group Fm-3m) and Cl₂ molecules.", "Magnetism: undecided, since r²SCANh can't rank its best parallel and opposed orders. The results here are for the one that is ferromagnetic, with a net moment of 1.00 μB per formula unit (μ₀M = 0.050 T). The moments within atomic spheres, whose radii are about 0.4 of each atom's shortest bond and so grow with it, are Cu 0.64, Cl1 0.06, Cl2 0.07, Cl3 0.07 μB. r²SCAN searched the magnetic orders from ten collinear starts, and its best with opposed spins was then relaxed in r²SCANh, as were parallel spins. In r²SCANh it lies 0.5 meV per Cu below them, which is too little to rank them. In r²SCAN itself, the best order with opposed spins lies 0.7 meV per Cu below parallel spins.", "r²SCAN had relaxed the crystal to 33.12 Å³ per atom.", "Band gap (r²SCANh): 2.01 eV, direct, at Γ. Both edges belong to the minority spin. On this structure r²SCAN's gap is 0.79 eV, and direct."]}, "run_times": {"this_calculation": ["The learned potential PET-MAD, first guess at the structure, which DFT may not use (28 atoms): 10 s on 4 vCPUs (AMD EPYC).", "r²SCAN single point, 4 runs (28 atoms): from 14 s (18 k-points, light settings) to 49 s (12 k-points, spin-polarised) on 4 vCPUs (AMD EPYC), summing to 2.3 min.", "r²SCAN single point, 19 runs (spin-polarised): from 10 s (28 atoms, 18 k-points, light settings) to 54 s (56 atoms, 24 k-points) on 16 vCPUs, summing to 7.6 min.", "r²SCAN relaxation, 2 runs (28 atoms, spin-polarised): 14 s (12 k-points, 3 steps) and 54 s (24 k-points, 6 steps) on 16 vCPUs (AMD EPYC).", "r²SCANh single point, 3 runs (spin-polarised): from 26 s (28 atoms, 4 k-points) to 33 s (56 atoms, 2 k-points) on 32 vCPUs (AMD EPYC), summing to 89 s.", "PBEsol+U single point, 4 runs (spin-polarised): from 15 s (28 atoms, 4 k-points) to 41 s (56 atoms, 2 k-points) on 4 vCPUs (AMD EPYC), summing to 96 s.", "PBEsol+U search for the lowest filling of the orbitals, 2 runs (spin-polarised, light settings): 1.8 min (56 atoms, 2 k-points) and 2.7 min (28 atoms, 4 k-points) on 4 vCPUs (AMD EPYC).", "r²SCANh single point, 2 runs (spin-polarised): 2.2 min (28 atoms, 4 k-points) and 14 min (56 atoms, 2 k-points) on 32 vCPUs.", "r²SCANh relaxation, 2 runs (spin-polarised, 2 steps): 34 s (28 atoms, 4 k-points) and 36 s (56 atoms, 2 k-points) on 32 vCPUs (AMD EPYC).", "r²SCAN single point with band energies, 2 runs (28 atoms, 54 k-points, spin-polarised): 25 s (bands at 4 k-points) and 63 s (bands at 57 k-points) on 16 vCPUs (AMD EPYC).", "Together these used 13 vCPU-hours."]}}